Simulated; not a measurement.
{"formula": "La8Rh3Ir2", "space_group": "C2/m", "property": "orbital make-up of the electronic states", "method": {"name": "r²SCAN, with Löwdin's projections of the states", "program": "our DFT code", "known_error": "In our tests on 61 crystals, our DFT code and VASP agreed within 0.05 eV on a centre and 1 point on a share nine times in ten, but another choice of orbitals often changes a share by 10 to 60% of itself, and typically moves a centre by 0.1 eV, or by 0.3 for an early metal's d and 0.7 for a metal's p."}, "notes": ["Our DFT code projects the states on free atoms' orbitals, made orthogonal by Löwdin's method, and our own script averages over energy, so counts and shares are approximate.", "The values leave out spin–orbit coupling."], "caution": "Some of these results are doubtful; see the notes after them.", "structure": {"cell": {"a": 14.589, "b": 8.452, "c": 7.099, "beta": 110.18}, "sites": [["La", "4i", 0.1175, 0, 0.7436], ["La", "4i", 0.3765, 0, 0.2855], ["La", "8j", 0.1269, 0.2347, 0.2675], ["Rh", "2a", 0, 0, 0], ["Rh", "4h", 0, 0.2539, 0.5], ["Ir", "4i", 0.2553, 0, 0.5273]], "relaxed_in": "r²SCAN", "starting_structure": "a calculated one from the Alexandria database"}, "values": {"filled_shells": null, "shares_at_the_fermi_level_percent": null}, "ground_state": {"method": "r²SCAN", "program": "our DFT code", "energy_above_hull_meV_per_atom": 23, "magnetic_order": "ferromagnetic", "kind_of_order_is_decided_in_this_method": false}, "notes_on_the_results": {"notes": ["A run for this analysis departs from the ground state's: a moment differs by 0.43 μB. So one of the two isn't converged, or they are in different states. For that reason its figures, which follow, don't count as the crystal's values. Filled states per atom, of the shells that this analysis covers, with their centre, and in brackets their mean energies around the 10% and the 90% mark: La 5d, 2.0 electrons at −2.15 eV (−3.49 to −0.39); La 4f, 0.2 electrons at −2.24 eV (−3.10 to −0.52); Rh 4d, 8.4 electrons at −2.61 eV (−3.31 to −2.10); Ir 5d, 8.0 electrons at −2.68 eV (−3.36 to −2.06). Energies are from the Fermi level, and states are counted down to −12 eV, or −17 for La 5d. A shell may have gaps between its marks, and a little weight in a distant band can pull either one far out. The d shell of La is wide enough to take in part of its neighbours' states, so its count can be too high. The f shell of La is empty in the free atom, so what is counted in it is mixed in from other states, and depends much on the projection.", "A run for this analysis departs from the ground state's: a moment differs by 0.43 μB. So one of the two isn't converged, or they are in different states. For that reason its figures, which follow, don't count as the crystal's values. States at the Fermi level, per eV and per atom of each element: La 5d 0.764, La 4f 0.068, Rh 4d 0.121 and Ir 5d 0.116. So the states there are 65% La 5d, 6% La 4f, 4% Rh 4d, 2% Ir 5d and 22% in other orbitals. The d shell of La is wide enough to take in part of its neighbours' states, so its share can be too high. The f shell of La is empty in the free atom, so its share depends much on the projection. All the states, of both spins, per eV and atom: 0.719 at the Fermi level. Below it they average 0.489 over 0.3 eV and 0.491 over 1.5 eV, and above it 0.846 and 1.251. Within 1.5 eV of the Fermi level, and averaged over about 0.1 eV, that density is highest (1.92) at +1.30 eV. It is lowest (0.37) at −1.25 eV.", "The remaining notes are on the crystal's structure and ground state.", "DFT often gives a metal weak moments that the real one lacks, so this one's may not be real."]}, "run_times": {"this_property": ["Our DFT code, r²SCAN single point with density of states, 2 runs (13 atoms, 810-point k-mesh for the density of states, spin-polarised): 3.1 min (150 k-points) and 9.4 min (8×8×8 k-mesh) on 16 vCPUs (AMD EPYC)."]}}